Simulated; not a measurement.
{"formula": "KGdCdTe3", "space_group": "Cmcm", "property": "orbital make-up of the electronic states", "method": {"name": "r²SCAN+rVV10, with Löwdin's projections of the states", "program": "our DFT code", "known_error": "In our tests on 61 crystals, our DFT code and VASP agreed within 0.05 eV on a centre and 1 point on a share nine times in ten, but another choice of orbitals often changes a share by 10 to 60% of itself, and typically moves a centre by 0.1 eV, or by 0.3 for an early metal's d and 0.7 for a metal's p."}, "notes": ["Our DFT code projects the states on free atoms' orbitals, made orthogonal by Löwdin's method, and our own script averages over energy, so counts and shares are approximate.", "A shell's centre is the mean energy of the middle 80% of its filled states, over all its element's atoms, and its marks are the means around their 10% and 90% points. Its count includes its share of the bonds, so a formally empty shell has one too.", "In our tests against measurement (in arXiv:1505.05245 and arXiv:2007.11150), r²SCAN put the d states of Zn and Cd 1.6 to 3.2 eV too high.", "r²SCAN puts Gd's filled 4f states about 3 eV too high, and its empty ones too low.", "Energies are from the valence-band top, and states are counted down to −12 eV, or −17 for K 3p, Gd 5d, Cd 4d, Te 5s and Te 5p. A shell may have gaps between its marks, so its centre is a mean and needn't be a level. Weight in a distant band can pull a mark far out, and the centre too.", "The shares of the highest filled and the lowest empty state are means over any states that are degenerate with them. Those within 0.3 eV can differ, since a flatter band nearby can outweigh that state.", "The rest of the states lies in shells that aren't named, such as most elements' outer s, or in no orbital, as between the atoms. Most metals' empty p shells aren't projected on, so their neighbours' counts and shares take in part of that weight.", "The d shell of Gd is wide enough to take in part of the neighbours' states, so its weight in the filled states can be too high.", "These states are calculated without spin–orbit coupling, which would split Gd 4f and Te 5p.", "The remaining notes are on the crystal's structure and ground state.", "The gap in r²SCAN+rVV10 is typically 20 to 30% too narrow, by our tests.", "With spin–orbit coupling a gap in r²SCAN+rVV10 is usually too narrow, so it needn't be nearer the real one than the gap without.", "r²SCAN+rVV10 can choose the wrong magnetic order, or give one to a crystal that really has none."], "caution": "The crystal's structure or ground state is in some doubt; see the notes after the results.", "structure": {"cell": {"a": 4.486, "b": 15.489, "c": 11.783}, "sites": [["K", "4c", 0, 0.2451, 0.25], ["Gd", "4a", 0, 0, 0], ["Cd", "4c", 0, 0.5357, 0.25], ["Te", "4c", 0, 0.9221, 0.25], ["Te", "8f", 0, 0.365, 0.5527]], "relaxed_in": "r²SCAN+rVV10", "starting_structure": "a calculated one from the Alexandria database"}, "values": {"filled_shells": {"K 3p": {"electrons_per_atom": 6.0, "centre_eV": -13.96, "lower_mark_eV": -14.0, "upper_mark_eV": -13.9}, "Gd 5d": {"electrons_per_atom": 1.9, "centre_eV": null, "lower_mark_eV": null, "upper_mark_eV": -1.1}, "Gd 4f": {"electrons_per_atom": 7.1, "centre_eV": -5.22, "lower_mark_eV": -5.3, "upper_mark_eV": -5.2}, "Cd 4d": {"electrons_per_atom": 10.0, "centre_eV": -8.52, "lower_mark_eV": -9.0, "upper_mark_eV": -8.3}, "Te 5s": {"electrons_per_atom": 1.8, "centre_eV": -10.41, "lower_mark_eV": -11.0, "upper_mark_eV": -7.8}, "Te 5p": {"electrons_per_atom": 4.8, "centre_eV": -1.77, "lower_mark_eV": -3.5, "upper_mark_eV": -0.6}}, "shares_within_0.3_eV_of_the_valence_band_top_percent": {"Te 5p": 91, "Gd 4f": 3, "Gd 5d": 2, "Cd 4d": 1, "the rest": 2}, "shares_within_0.3_eV_of_the_conduction_band_bottom_percent": {"Gd 4f": 93, "Gd 5d": 3, "Te 5p": 1, "the rest": 2}, "shares_of_the_highest_filled_state_percent": {"Te 5p": 93, "Gd 4f": 5, "Cd 4d": 1, "the rest": 1}, "shares_of_the_lowest_empty_state_percent": {"Gd 4f": 87, "Gd 5d": 8, "Te 5p": 1, "the rest": 4}}, "ground_state": {"method": "r²SCAN+rVV10", "program": "our DFT code", "energy_above_hull_meV_per_atom": 18, "magnetic_order": "antiferromagnetic"}, "notes_on_the_results": {"notes": ["Part of Gd 5d lies far down, among the s bands, which pull its lower mark down to −9.1 eV, and can pull its centre too, which comes out at −2.61 eV, so neither is given as a value.", "The highest energy at which K 3p holds most of the states is −13.88 eV, and the next band begins 2.55 eV above that.", "The remaining notes are on the crystal's structure and ground state.", "The ground state's band edges weren't searched for again with spin–orbit coupling, so its gap with that may be too wide."]}, "run_times": {"this_property": ["Our DFT code, r²SCAN+rVV10 single point with density of states (24 atoms, 36 k-points, 245-point k-mesh for the density of states, spin-polarised): 7.7 min on 16 vCPUs (Intel Xeon)."]}}